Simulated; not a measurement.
{"formula": "CoP3", "space_group": "Im-3", "property": "Bader charges", "method": {"name": "r²SCAN, with Bader's analysis of the density", "program": "our DFT code", "known_error": "In our tests on over 100 crystals, our DFT code's and VASP's mean charges of an element differed by 0.01 e in the median, and by about 0.3 e at most, in perchlorates, where our DFT code's match a calculation with all the electrons."}, "notes": ["A Bader charge is not an oxidation state: in a salt it's usually smaller, and in an alloy it also counts how the atoms share the space.", "Our own script averages the atoms' charges, and gives any maximum of the density on a bond between two like atoms of a non-metal or metalloid to those atoms.", "Electrons between the atoms, as in an electride, count as an atom's unless the density has a maximum there."], "caution": "The crystal's structure or ground state is in some doubt; see the notes after the results.", "structure": {"cell": {"a": 7.69}, "sites": [["Co", "8c", 0.25, 0.25, 0.25], ["P", "24g", 0, 0.1455, 0.3479]], "relaxed_in": "r²SCAN", "starting_structure": "a measured one from the Crystallography Open Database"}, "values": {"mean_charges_e": {"Co": 0.19, "P": -0.06}, "mean_basin_volumes_Å3": {"Co": 10.3, "P": 15.5}}, "ground_state": {"method": "r²SCAN", "program": "our DFT code", "energy_above_hull_meV_per_atom": 0, "magnetic_order": "none"}, "notes_on_the_results": {"notes": ["The remaining notes are on the crystal's structure and ground state.", "The ground state's bands, in r²SCAN, touch or overlap only slightly, and that functional can close a real gap."]}, "run_times": {"this_property": ["Our DFT code, r²SCAN single point with Bader charges (16 atoms, 8×8×8 k-mesh): 22 s on 4 vCPUs (AMD EPYC)."]}}